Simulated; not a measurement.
{"formula": "Hf4CuGa", "space_group": "P4/mcc", "property": "relaxed structure and formation energy", "method": {"name": "r²SCAN", "program": "dft", "known_error": "On alloys and other crystals with few anions or none in our tests, it missed measured formation enthalpies by 0.05 eV per atom and volumes by 1.5% on average. Its competing phases and elements may have used any of our builds. Put on one zero, their energies agreed within 0.13 meV per atom in nine of ten, but about one magnetic run in fifty ended in another state."}, "notes": ["A learned potential took the relaxation's first steps, and DFT finished it. No distortion of lower symmetry was looked for, except any that an order of spins or orbitals brings, so the crystal may be unstable against one.", "The values with spin–orbit coupling rest on a further run, with no atom moved. All the others leave it out.", "The hull is built from a list of measured and predicted phases of these elements, in the same method. Most of those were relaxed by a learned potential and then loosely by DFT, which in a few left the potential's cell as it was.", "In our tests the cohesive energies of 22 transition metals missed by 0.4 eV per atom on average, and a compound carries its elements' errors in proportion.", "The states at the Fermi level are averaged over about 0.1 eV.", "The formation energy is relative to hcp Hf, fcc Cu and α-Ga.", "Our list of phases has no other structure of this formula, so none was compared."], "structure": {"cell": {"a": 6.595, "c": 5.261}, "sites": [["Hf", "8m", 0.1529, 0.3392, 0], ["Cu", "2a", 0, 0, 0.25], ["Ga", "2c", 0.5, 0.5, 0.25]], "relaxed_in": "r²SCAN", "before_relaxation": {"source": "a calculated one from the Alexandria database", "space_group": "P4/mcc", "cell": {"a": 6.666, "c": 5.207}, "sites": [["Hf", "8m", 0.152, 0.3412, 0], ["Cu", "2a", 0, 0, 0.25], ["Ga", "2c", 0.5, 0.5, 0.25]]}}, "values": {"formation_energy_eV_per_atom": -0.264, "energy_above_hull_meV_per_atom": 45, "cohesive_energy_eV_per_atom": 5.63, "band_gap_eV": 0.0, "states_at_fermi_level_per_eV_per_atom": 1.06, "unenhanced_sommerfeld_coefficient_mJ_per_K2_per_mol_of_atoms": 2.49, "density_g_per_cm3": 12.3, "volume_Å3_per_atom": 19.07, "magnetic_order": "none", "formation_energy_with_spin_orbit_eV_per_atom": -0.268, "band_gap_with_spin_orbit_eV": 0.0, "states_at_fermi_level_with_spin_orbit_per_eV_per_atom": 1.04, "dimensions_of_bonding": 3, "is_polar": false, "nearest_neighbours_Å": {"Cu–Cu": 2.63, "Ga–Ga": 2.63, "Hf–Cu": 2.78}, "neighbours": {"Hf": "2 Cu at 2.78 Å, 2 Ga at 2.85 Å and 11 Hf at 2.93 to 3.57 Å", "Cu": "2 Cu at 2.63 Å and 8 Hf at 2.78 Å", "Ga": "2 Ga at 2.63 Å and 8 Hf at 2.85 Å"}, "lowest_mixture_of_other_formulas": [{"formula": "Hf2Cu", "space_group": "I4/mmm", "share_of_atoms": 0.5, "formation_energy_eV_per_atom": -0.153, "structure_is_from": "the Materials Project"}, {"formula": "Hf2Ga", "space_group": "I4/mcm", "share_of_atoms": 0.5, "formation_energy_eV_per_atom": -0.466, "structure_is_from": "the Materials Project"}], "energy_above_that_mixture_meV_per_atom": 45}, "notes_on_the_results": {"notes": ["No lower state came from starting with parallel or opposed spins. The first, coarse run had moments, which died in the relaxation."]}, "run_times": {"relaxation_and_ground_state": ["The learned potential PET-MAD, first guess at the structure, which DFT may not use (12 atoms): 15 s on 4 vCPUs (Intel Xeon).", "r²SCAN single point, 14 runs (12 atoms): from 38 s (144 k-points, light settings) to 3.1 min (144 k-points, spin-polarised, light settings) on 4 vCPUs (Intel Xeon), summing to 18 min.", "r²SCAN single point, 4 runs (24 atoms, 72 k-points, spin-polarised, light settings): 24 to 41 s each on 16 vCPUs (Intel Xeon), summing to 2.2 min.", "r²SCAN relaxation, 2 runs (12 atoms, 160 k-points, spin-polarised, 6 steps): 40 to 43 s each on 16 vCPUs (Intel Xeon).", "r²SCAN single point with band energies (12 atoms, 180 k-points, bands at 118 k-points): 11 s on 16 vCPUs (Intel Xeon).", "r²SCAN single point with density of states (12 atoms, 108 k-points, 864-point k-mesh for the density of states): 13 s on 16 vCPUs (Intel Xeon).", "r²SCAN+SOC single point with density of states (12 atoms, 108 k-points, 864-point k-mesh for the density of states): 40 s on 16 vCPUs (Intel Xeon).", "Together these used 2.5 vCPU-hours."]}}